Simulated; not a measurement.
{"formula": "YOF", "space_group": "R-3m", "property": "a dopant's or impurity's charge states, levels and formation energy", "of": {"defect": "interstitial Ru"}, "series": ["Guests between the atoms in YOF (R-3m)", "Ru between the atoms in different crystals"], "results": {"r²SCAN": {"method": {"name": "r²SCAN supercell at one k-point, searched from several starting structures in PBEsol, corrected for its size, and set against HSE06's band edges, with the energies of the states that are stable or nearly so from a larger supercell of 132 atoms", "program": "VASP 6.6.1 for the supercells and the alignment of the band edges, and our DFT code for the host's permittivities, gap in HSE06 and competing phases, with our own scripts for the search, the relaxations and the size correction", "known_error": "As it's run here, against 10 measured levels of interstitials (all in Si or Ge), this method was 0.08 eV off on average, or 7% of the gap (18% at worst), where guessing mid-gap is 27% off. Any that it didn't find in the gap (2) count as at its edge. That passed our mark. As it's run here, against 33 measured levels of 4d and 5d metals on a site (21 in Si or Ge), this method was 0.18 eV off on average, or 14% of the gap (35% at worst), and mostly too high, where guessing mid-gap is 26% off. Any that it didn't find in the gap (5) count as at its edge. That passed our mark. The tests of the method as it's run here weren't blind: the calculation, and our rules for which values count, were refined after results on those cases had been seen, though nothing was fitted to them. Formation energies were checked only for 8 interstitial 3d metals in Si, and were 0.43 eV (16%) from measured ones on average, and mostly too low.", "formation_energies": "They are VASP's, all lowered by 0.12 eV, which is our DFT code's difference from it on single points at a charge of +2, each with its own elements. That is because VASP's PAW files here are lighter. At a charge of +5 the shifted energy still lies about 0.15 eV above our DFT code's."}, "values": {"host_band_gap_in_HSE06_eV": 6.64, "stable_charges": [5, 4, 3, 2, 1, 0, -2], "transition_levels": [{"charges": "+5/+4", "above_valence_band_eV": 0.39, "below_conduction_band_eV": 6.25}, {"charges": "+4/+3", "above_valence_band_eV": 0.57, "below_conduction_band_eV": 6.07}, {"charges": "+3/+2", "above_valence_band_eV": 2.02, "below_conduction_band_eV": 4.62}, {"charges": "+2/+1", "above_valence_band_eV": 3.94, "below_conduction_band_eV": 2.7}, {"charges": "+1/0", "above_valence_band_eV": 4.59, "below_conduction_band_eV": 2.05}, {"charges": "0/-2", "above_valence_band_eV": 5.52, "below_conduction_band_eV": 1.12}], "formation_energy_with_fermi_level_at_valence_band_top_eV": {"+5": -4.75, "+4": -4.36, "+3": -3.79, "+2": -1.77, "+1": 2.17, "0": 6.76, "-1": 12.53, "-2": 17.8}, "formation_energy_with_fermi_level_in_mid_gap_eV": 4.87, "growth_for_these_energies": {"favours_the_defect": "most", "chemical_potentials_from_elements_at_0_K_eV": {"Ru": 0.0}, "in_equilibrium_with": ["elemental Ru"]}, "unpaired_electrons": {"+5": 3, "+4": 2, "+3": 1, "+2": 0, "+1": 1, "0": 2, "-2": 0}, "capture_of_a_carrier": {"charge_before": 1, "captures": "hole", "zero_phonon_line_eV": 3.94, "relaxation_energy_eV": 1.47, "mean_phonon_energy_meV": 54, "huang_rhys_factor": 27.3, "classical_barrier_to_nonradiative_capture_eV": 1.04, "emission_peak_if_radiative_eV": 2.47, "emission_width_at_300_K_eV": 0.75}}, "bader_charges": {"method": "Bader's partition of r²SCAN's density in our DFT code, on VASP's structures and spins, in units of e. They are usually much smaller than formal charges.", "by_the_cell's_charge": {"+5": {"guest": 1.94, "nearest_neighbours": [{"element": "O", "count": 6, "mean_charge": -1.2, "in_the_perfect_crystal": -1.44}]}, "+4": {"guest": 1.64, "nearest_neighbours": [{"element": "O", "count": 6, "mean_charge": -1.25, "in_the_perfect_crystal": -1.44}]}, "+3": {"guest": 1.32, "nearest_neighbours": [{"element": "O", "count": 6, "mean_charge": -1.31, "in_the_perfect_crystal": -1.44}]}, "+2": {"guest": 0.94, "nearest_neighbours": [{"element": "O", "count": 6, "mean_charge": -1.34, "in_the_perfect_crystal": -1.44}]}, "+1": {"guest": 0.59, "nearest_neighbours": [{"element": "O", "count": 6, "mean_charge": -1.38, "in_the_perfect_crystal": -1.44}]}, "0": {"guest": 0.21, "nearest_neighbours": [{"element": "Y", "count": 6, "mean_charge": 2.22, "in_the_perfect_crystal": 2.29}, {"element": "O", "count": 6, "mean_charge": -1.4, "in_the_perfect_crystal": -1.44}, {"element": "F", "count": 2, "mean_charge": -0.85, "in_the_perfect_crystal": -0.85}]}, "−2": {"guest": -0.75, "nearest_neighbours": [{"element": "Y", "count": 2, "mean_charge": 2.04, "in_the_perfect_crystal": 2.29}, {"element": "O", "count": 2, "mean_charge": -1.42, "in_the_perfect_crystal": -1.44}]}}}, "second_code": {"method": "Our DFT code repeated the stable states in r²SCAN as single points on VASP's structures and spins, with its own PAW files and its own energies of the elements. It then searched each for a lower electronic state, with the spin free and the atoms held. The structures, the band edges, any change in a larger supercell and any hydrogen-like estimate are taken from the first calculation, so those aren't checked.", "levels_above_valence_band": {"(+5/+4)": {"VASP_eV": 0.39, "dft_eV": 0.44, "difference_as_percent_of_the_gap": 0.8}, "(+4/+3)": {"VASP_eV": 0.57, "dft_eV": 0.63, "difference_as_percent_of_the_gap": 0.9}, "(+3/+2)": {"VASP_eV": 2.02, "dft_eV": 2.06, "difference_as_percent_of_the_gap": 0.6}, "(+2/+1)": {"VASP_eV": 3.94, "dft_eV": 3.92, "difference_as_percent_of_the_gap": -0.4}, "(+1/0)": {"VASP_eV": 4.59, "dft_eV": 4.54, "difference_as_percent_of_the_gap": -0.7}, "(0/−2)": {"VASP_eV": 5.52, "dft_eV": 5.54, "difference_as_percent_of_the_gap": 0.4}}, "formation_energy_from_the_elements_in_mid_gap": {"VASP_eV": 5.0, "dft_eV": 4.87, "difference_as_percent": -2.5}, "search_by_charge": {"+5": "It found no state more than 0.05 eV lower.", "+4": "It found no state more than 0.05 eV lower.", "+3": "It found no state more than 0.05 eV lower.", "+2": "It found no state more than 0.05 eV lower.", "+1": "It found no state more than 0.05 eV lower.", "0": "It found no state more than 0.05 eV lower.", "−2": "It found no state more than 0.05 eV lower."}}, "g0w0": {"method": "Our DFT code ran G₀W₀ from r²SCAN, without spin–orbit coupling, on the host's own cell, with a k-mesh of 8×8×4, and on the defect's closed shells, with the supercell's 66 sites and one k-point. A closed shell's quasiparticle gives the level with the atoms held, and our own code corrects that for the cell's size, taking its charge as a point. VASP's energy of the relaxation that follows is added where an electron leaves, and subtracted where one arrives. A level that takes several electrons at once is the mean of its steps. These levels weren't converged in the cell's size or checked against measurements, and a d or f level can depend strongly on the functional from which G₀W₀ starts.", "host's_gap_eV": 7.62, "levels": {"(+3/+2)": {"r²SCAN's_level_as_percent_of_HSE06's_gap": 30, "G₀W₀'s_level_above_its_valence_band_eV": 2.38, "as_percent_of_its_gap": 31, "steps": [{"from_charge": 2, "to_charge": 3, "G₀W₀'s_level_with_the_atoms_held_eV": 1.35, "r²SCAN's_relaxation_energy_eV": 0.93, "change_in_a_larger_supercell_eV": 0.1}]}, "(+2/+1)": {"r²SCAN's_level_as_percent_of_HSE06's_gap": 59, "G₀W₀'s_level_above_its_valence_band_eV": 4.26, "as_percent_of_its_gap": 56, "steps": [{"from_charge": 2, "to_charge": 1, "G₀W₀'s_level_with_the_atoms_held_eV": 5.69, "r²SCAN's_relaxation_energy_eV": 1.5, "change_in_a_larger_supercell_eV": 0.07}]}}}}, "HSE06": {"method": {"name": "HSE06 supercell at one k-point, with the atoms relaxed from where r²SCAN left them after a search in PBEsol, and also from where the other hybrid did, and corrected for its size, with r²SCAN's changes of energy in a larger supercell of 132 atoms", "program": "Our DFT code, after the semilocal runs in VASP 6.6.1, with our own scripts for the search, the relaxations and the size correction", "known_error": "As it's run here, against 9 measured levels of interstitials (all in Si or Ge), this method was 0.13 eV off on average, or 12% of the gap (28% at worst), where guessing mid-gap is 26% off. Any that it didn't find in the gap (2) count as at its edge. That missed our pass mark, since it lacked over a fifth of the levels. It gave no value for 1 more. As it's run here, against 33 measured levels of 4d and 5d metals on a site (21 in Si or Ge), this method was 0.12 eV off on average, or 10% of the gap (32% at worst), and mostly too high, where guessing mid-gap is 26% off. Any that it didn't find in the gap (6) count as at its edge. That passed our mark. The tests of the method as it's run here weren't blind: the calculation, and our rules for which values count, were refined after results on those cases had been seen, though nothing was fitted to them."}, "values": {"host_band_gap_eV": 6.64, "stable_charges": [5, 4, 3, 2, 1, 0, -2], "transition_levels": [{"charges": "+5/+4", "above_valence_band_eV": 0.19, "below_conduction_band_eV": 6.45}, {"charges": "+4/+3", "above_valence_band_eV": 0.59, "below_conduction_band_eV": 6.05}, {"charges": "+3/+2", "above_valence_band_eV": 1.97, "below_conduction_band_eV": 4.67}, {"charges": "+2/+1", "above_valence_band_eV": 4.0, "below_conduction_band_eV": 2.64}, {"charges": "+1/0", "above_valence_band_eV": 4.66, "below_conduction_band_eV": 1.98}, {"charges": "0/-2", "above_valence_band_eV": 5.72, "below_conduction_band_eV": 0.92}], "capture_of_a_carrier": {"charge_before": 1, "captures": "hole", "zero_phonon_line_eV": 4.0, "relaxation_energy_eV": 1.55, "mean_phonon_energy_meV": 55, "huang_rhys_factor": 28.2, "classical_barrier_to_nonradiative_capture_eV": 0.97, "emission_peak_if_radiative_eV": 2.45, "emission_width_at_300_K_eV": 0.78}}}, "DD-RSH-CAM": {"method": {"name": "DD-RSH-CAM supercell at one k-point, with the atoms relaxed from where r²SCAN left them after a search in PBEsol, and corrected for its size, with r²SCAN's changes of energy in a larger supercell of 132 atoms", "program": "Our DFT code, after the semilocal runs in VASP 6.6.1, with our own scripts for the search, the relaxations and the size correction", "known_error": "As it's run here, against 9 measured levels of interstitials (all in Si or Ge), this method was 0.23 eV off on average, or 20% of the gap (54% at worst), and mostly too high, where guessing mid-gap is 26% off. Any that it didn't find in the gap (2) count as at its edge. That missed our pass mark, since it lacked over a fifth of the levels. It gave no value for 1 more. As it's run here, against 31 measured levels of 4d and 5d metals on a site (21 in Si or Ge), this method was 0.17 eV off on average, or 13% of the gap (32% at worst), and mostly too high, where guessing mid-gap is 25% off. Any that it didn't find in the gap (6) count as at its edge. That passed our mark. It gave no value for 2 more. The tests of the method as it's run here weren't blind: the calculation, and our rules for which values count, were refined after results on those cases had been seen, though nothing was fitted to them."}, "values": {"host_band_gap_eV": 8.52, "stable_charges": [5, 4, 3, 2, 1, 0, -2], "transition_levels": [{"charges": "+5/+4", "above_valence_band_eV": 1.44, "below_conduction_band_eV": 7.08}, {"charges": "+4/+3", "above_valence_band_eV": 1.85, "below_conduction_band_eV": 6.68}, {"charges": "+3/+2", "above_valence_band_eV": 3.14, "below_conduction_band_eV": 5.38}, {"charges": "+2/+1", "above_valence_band_eV": 5.17, "below_conduction_band_eV": 3.36}, {"charges": "+1/0", "above_valence_band_eV": 5.87, "below_conduction_band_eV": 2.66}, {"charges": "0/-2", "above_valence_band_eV": 7.23, "below_conduction_band_eV": 1.3}], "capture_of_a_carrier": {"charge_before": 1, "captures": "hole", "zero_phonon_line_eV": 5.17, "relaxation_energy_eV": 1.67, "mean_phonon_energy_meV": 56, "huang_rhys_factor": 29.6, "classical_barrier_to_nonradiative_capture_eV": 1.83, "emission_peak_if_radiative_eV": 3.5, "emission_width_at_300_K_eV": 0.81}}}}, "agreement": "The functionals r²SCAN, HSE06 and DD-RSH-CAM agree that this defect can turn positive (a donor level) or negative (an acceptor level), and that it is stable at a charge of +5, +4, +3, +2, +1, 0 and −2. A level counts here however deep it is, and needn't dope the crystal. Of the levels that can be compared, (+5/+4) differs most: r²SCAN, HSE06 and DD-RSH-CAM put it 6%, 3% and 17% of the way up their gaps, and differ by 14% of the gap. These results aren't independent: the hybrids start from r²SCAN's structures and spins, or from each other's, and try no other charge, and r²SCAN takes HSE06's band edges.", "formation_energy_from_the_elements_in_mid_gap": {"about": "The guest comes from its element at 0 K, and any atom that it replaces returns to its own, so no compound limits their chemical potentials. The Fermi level is in the middle of HSE06's gap, and each method has its own lowest charge there. The elements have r²SCAN's structures and magnetic orders in each method, but for weak moments and moves worth under 0.05 eV, and any change that r²SCAN found in a larger supercell is added in each. Unless it's noted otherwise, the r²SCAN and rev-vdW-DF2 values are VASP's, shifted by our DFT code's difference from it on single points in r²SCAN. The HSE06 value comes from the same code and supercells as its levels, with no dispersion forces. The rev-vdW-DF2 value comes from single points in VASP on r²SCAN's structures and spins, at each charge within 0.5 eV of the lowest in r²SCAN. HSE06's and rev-vdW-DF2's formation energies haven't been checked against measurements. HSE06's value rests on elemental Ru, and a hybrid is poorly suited to a metal with partly filled d bands.", "r²SCAN": {"program": "VASP, shifted towards our DFT code", "charge": 2, "energy_eV": 4.87}, "HSE06": {"program": "our DFT code", "charge": 2, "energy_eV": 4.33, "by_charge_with_fermi_level_at_valence_band_top_eV": {"+5": -5.07, "+4": -4.88, "+3": -4.29, "+2": -2.31, "+1": 1.69, "0": 6.35, "−2": 17.79}}, "rev-vdW-DF2": {"program": "VASP, shifted towards our DFT code", "charge": 2, "energy_eV": 5.11}, "agreement": {"on_the_sign": "they agree", "spread_eV": 0.78, "spread_as_percent_of_the_mean_size": 16}}, "explaining_quantities": {"about": "These are for the first supercell, and the charges that came out stable, except those whose energy is only an estimate. Each functional relaxes from the last one's structure, and stops once it's predicted to gain under 8 meV more (16 in r²SCAN, after its first step), so distances may be a few hundredths of an Å off its own minimum, or still the last one's. One k-point can split bonds that should be equal, by as much as 6% for a soft centre in a narrow gap, and so a splitting of that size doesn't show a real distortion. A guest's move off its site may be false too. Orbitals are Kohn–Sham ones at the supercell's one k-point, which misses the band edges, and count from that functional's own valence-band top with no correction for the cell's charge, so they aren't transition levels. The nearest atoms needn't all be bonded.", "host_band_edges_on_r²SCAN's_structure_with_the_mean_potentials_aligned": {"r²SCAN": {"valence_band_top_eV": 0.0, "conduction_band_bottom_eV": 5.5}, "HSE06": {"valence_band_top_eV": -0.74, "conduction_band_bottom_eV": 5.89}}, "host_static_permittivity_in_r²SCAN_principal_values": [11.8, 12.6, 12.6], "r²SCAN": {"moments_and_shares": "within VASP's atomic spheres", "by_charge": {"+5": {"nearest_atoms_Å": {"O": [1.98, 1.98, 1.99, 1.99, 1.99, 1.99]}, "largest_move_of_a_host_atom_Å": 0.43, "the_cell's_moment_μB": 3, "moment_on_the_guest_μB": 1.97, "highest_filled_orbital": {"eV": -0.2, "percent_on_the_guest": 0}, "lowest_empty_orbital": {"eV": 0.98, "percent_on_the_guest": 63}}, "+4": {"nearest_atoms_Å": {"O": [2.03, 2.04, 2.06, 2.06, 2.06, 2.07]}, "largest_move_of_a_host_atom_Å": 0.37, "the_cell's_moment_μB": 2, "moment_on_the_guest_μB": 1.48, "highest_filled_orbital": {"eV": 0.53, "percent_on_the_guest": 60}, "lowest_empty_orbital": {"eV": 0.95, "percent_on_the_guest": 65}}, "+3": {"nearest_atoms_Å": {"O": [2.12, 2.12, 2.12, 2.12, 2.13, 2.13], "F": [2.63, 2.64]}, "largest_move_of_a_host_atom_Å": 0.25, "the_cell's_moment_μB": 1, "moment_on_the_guest_μB": 0.9, "highest_filled_orbital": {"eV": 0.46, "percent_on_the_guest": 61}, "lowest_empty_orbital": {"eV": 2.0, "percent_on_the_guest": 83}}, "+2": {"nearest_atoms_Å": {"O": [2.16, 2.16, 2.17, 2.17, 2.17, 2.17]}, "largest_move_of_a_host_atom_Å": 0.26, "the_cell's_moment_μB": 0, "highest_filled_orbital": {"eV": 1.82, "percent_on_the_guest": 82}, "lowest_empty_orbital": {"eV": 4.23, "percent_on_the_guest": 68}}, "+1": {"nearest_atoms_Å": {"O": [2.18, 2.18, 2.18, 2.19, 2.44, 2.44], "F": [2.72, 2.72]}, "largest_move_of_a_host_atom_Å": 0.26, "the_cell's_moment_μB": 1, "moment_on_the_guest_μB": 0.83, "highest_filled_orbital": {"eV": 2.96, "percent_on_the_guest": 68}, "lowest_empty_orbital": {"eV": 4.58, "percent_on_the_guest": 70}}, "0": {"nearest_atoms_Å": {"O": [2.36, 2.36, 2.37, 2.37, 2.37, 2.37], "Y": [2.71, 2.71, 2.71, 2.71], "F": [2.71, 2.71]}, "largest_move_of_a_host_atom_Å": 0.25, "the_cell's_moment_μB": 2, "moment_on_the_guest_μB": 1.73, "highest_filled_orbital": {"eV": 3.54, "percent_on_the_guest": 72}, "lowest_empty_orbital": {"eV": 5.56, "percent_on_the_guest": 4}}, "-2": {"nearest_atoms_Å": {"O": [2.16, 2.17], "Y": [2.64, 2.64], "F": [2.7]}, "largest_move_of_a_host_atom_Å": 1.61, "the_cell's_moment_μB": 0, "highest_filled_orbital": {"eV": 3.5, "percent_on_the_guest": 73}, "lowest_empty_orbital": {"eV": 5.56, "percent_on_the_guest": 17}}}}, "HSE06": {"moments_and_shares": "Hirshfeld's and Voronoi's, in our DFT code", "by_charge": {"+5": {"nearest_atoms_Å": {"O": [1.96, 1.96, 1.96, 1.96, 1.97, 1.97]}, "largest_move_of_a_host_atom_Å": 0.47, "the_cell's_moment_μB": 3, "moment_on_the_guest_μB": 1.95, "highest_filled_orbital": {"eV": -0.19, "percent_on_the_guest": 0}, "lowest_empty_orbital": {"eV": 2.25, "percent_on_the_guest": 54}}, "+4": {"nearest_atoms_Å": {"O": [2.0, 2.0, 2.04, 2.04, 2.04, 2.04]}, "largest_move_of_a_host_atom_Å": 0.4, "the_cell's_moment_μB": 2, "moment_on_the_guest_μB": 1.46, "highest_filled_orbital": {"eV": 0.54, "percent_on_the_guest": 47}, "lowest_empty_orbital": {"eV": 2.41, "percent_on_the_guest": 56}}, "+3": {"nearest_atoms_Å": {"O": [2.1, 2.1, 2.1, 2.1, 2.11, 2.11]}, "largest_move_of_a_host_atom_Å": 0.26, "the_cell's_moment_μB": 1, "moment_on_the_guest_μB": 0.85, "highest_filled_orbital": {"eV": 0.48, "percent_on_the_guest": 50}, "lowest_empty_orbital": {"eV": 3.56, "percent_on_the_guest": 74}}, "+2": {"nearest_atoms_Å": {"O": [2.15, 2.15, 2.15, 2.15, 2.16, 2.16]}, "largest_move_of_a_host_atom_Å": 0.26, "the_cell's_moment_μB": 0, "highest_filled_orbital": {"eV": 1.74, "percent_on_the_guest": 72}, "lowest_empty_orbital": {"eV": 5.86, "percent_on_the_guest": 61}}, "+1": {"nearest_atoms_Å": {"O": [2.18, 2.18, 2.18, 2.18, 2.42, 2.43], "F": [2.71, 2.71]}, "largest_move_of_a_host_atom_Å": 0.26, "the_cell's_moment_μB": 1, "moment_on_the_guest_μB": 0.78, "highest_filled_orbital": {"eV": 3.0, "percent_on_the_guest": 61}, "lowest_empty_orbital": {"eV": 6.23, "percent_on_the_guest": 63}}, "0": {"nearest_atoms_Å": {"O": [2.36, 2.36, 2.36, 2.37, 2.37, 2.37], "Y": [2.7, 2.7, 2.71, 2.71], "F": [2.71, 2.71]}, "largest_move_of_a_host_atom_Å": 0.25, "the_cell's_moment_μB": 2, "moment_on_the_guest_μB": 1.62, "highest_filled_orbital": {"eV": 3.55, "percent_on_the_guest": 66}, "lowest_empty_orbital": {"eV": 6.68, "percent_on_the_guest": 2}}, "-2": {"nearest_atoms_Å": {"O": [2.14, 2.15], "Y": [2.64, 2.65]}, "largest_move_of_a_host_atom_Å": 1.62, "the_cell's_moment_μB": 0, "highest_filled_orbital": {"eV": 3.88, "percent_on_the_guest": 60}, "lowest_empty_orbital": {"eV": 6.66, "percent_on_the_guest": 8}}}}, "DD-RSH-CAM": {"moments_and_shares": "Hirshfeld's and Voronoi's, in our DFT code", "by_charge": {"+5": {"nearest_atoms_Å": {"O": [1.93, 1.94, 1.94, 1.94, 1.94, 1.94]}, "largest_move_of_a_host_atom_Å": 0.51, "the_cell's_moment_μB": 3, "moment_on_the_guest_μB": 2.14, "highest_filled_orbital": {"eV": -0.21, "percent_on_the_guest": 0}, "lowest_empty_orbital": {"eV": 4.65, "percent_on_the_guest": 56}}, "+4": {"nearest_atoms_Å": {"O": [1.96, 1.96, 2.03, 2.03, 2.03, 2.03]}, "largest_move_of_a_host_atom_Å": 0.46, "the_cell's_moment_μB": 2, "moment_on_the_guest_μB": 1.57, "highest_filled_orbital": {"eV": 0.56, "percent_on_the_guest": 46}, "lowest_empty_orbital": {"eV": 4.88, "percent_on_the_guest": 58}}, "+3": {"nearest_atoms_Å": {"O": [2.09, 2.09, 2.09, 2.09, 2.1, 2.1]}, "largest_move_of_a_host_atom_Å": 0.28, "the_cell's_moment_μB": 1, "moment_on_the_guest_μB": 0.9, "highest_filled_orbital": {"eV": 0.43, "percent_on_the_guest": 48}, "lowest_empty_orbital": {"eV": 5.99, "percent_on_the_guest": 74}}, "+2": {"nearest_atoms_Å": {"O": [2.14, 2.14, 2.14, 2.14, 2.15, 2.15]}, "largest_move_of_a_host_atom_Å": 0.27, "the_cell's_moment_μB": 0, "highest_filled_orbital": {"eV": 1.61, "percent_on_the_guest": 72}, "lowest_empty_orbital": {"eV": 8.33, "percent_on_the_guest": 59}}, "+1": {"nearest_atoms_Å": {"O": [2.17, 2.17, 2.18, 2.18, 2.43, 2.43]}, "largest_move_of_a_host_atom_Å": 0.27, "the_cell's_moment_μB": 1, "moment_on_the_guest_μB": 0.81, "highest_filled_orbital": {"eV": 2.95, "percent_on_the_guest": 60}, "lowest_empty_orbital": {"eV": 8.55, "percent_on_the_guest": 3}}, "0": {"nearest_atoms_Å": {"O": [2.36, 2.36, 2.37, 2.37, 2.37, 2.37], "Y": [2.7, 2.7, 2.7, 2.7, 2.7, 2.7]}, "largest_move_of_a_host_atom_Å": 0.25, "the_cell's_moment_μB": 2, "moment_on_the_guest_μB": 1.68, "highest_filled_orbital": {"eV": 3.85, "percent_on_the_guest": 75}, "lowest_empty_orbital": {"eV": 8.56, "percent_on_the_guest": 2}}, "-2": {"nearest_atoms_Å": {"O": [2.14, 2.15], "Y": [2.65, 2.66], "F": [2.68]}, "largest_move_of_a_host_atom_Å": 1.62, "the_cell's_moment_μB": 0, "highest_filled_orbital": {"eV": 4.54, "percent_on_the_guest": 52}, "lowest_empty_orbital": {"eV": 8.53, "percent_on_the_guest": 6}}}}}, "structure": {"host": {"relaxed_in": "r²SCAN", "relaxed_by": "our DFT code", "cell": {"a": 3.796, "c": 18.899}, "sites": [["Y", "6c", 0, 0, 0.2415], ["O", "6c", 0, 0, 0.1213], ["F", "6c", 0, 0, 0.3695]], "starting_structure": "a measured one from the Crystallography Open Database"}, "defect_in_r²SCAN": {"supercell_vectors_Å": [[7.592, -6.575, 0.0], [-7.592, -2.192, 6.3], [-1.898, -7.671, -6.3]], "the_16_nearest_atoms_from_the_guest_by_charge_Å": {"+5": [["O", -1.52, 0.89, -0.9], ["O", 1.53, -0.89, 0.9], ["O", 0.0, -1.77, -0.91], ["O", 0.0, 1.77, 0.91], ["O", 1.54, 0.89, -0.9], ["O", -1.54, -0.89, 0.9], ["F", -0.01, -0.01, 2.76], ["F", 0.01, 0.01, -2.77], ["Y", -2.03, 1.17, 1.74], ["Y", 2.03, -1.17, -1.74], ["Y", 2.04, 1.17, 1.74], ["Y", -2.04, -1.17, -1.75], ["Y", 0.0, -2.36, 1.76], ["Y", 0.0, 2.36, -1.76], ["O", -0.01, -4.29, 0.82], ["O", 0.01, 4.29, -0.83]], "+4": [["O", -1.58, 0.91, -0.89], ["O", 1.59, -0.92, 0.89], ["O", -0.03, -1.87, -0.87], ["O", 1.61, 0.96, -0.87], ["O", 0.03, 1.87, 0.87], ["O", -1.61, -0.96, 0.87], ["F", -0.01, 0.0, 2.7], ["F", 0.02, 0.0, -2.71], ["Y", -1.99, 1.15, 1.65], ["Y", 1.99, -1.15, -1.65], ["Y", 2.04, 1.19, 1.68], ["Y", -0.01, -2.35, 1.68], ["Y", -2.03, -1.18, -1.68], ["Y", 0.01, 2.35, -1.69], ["O", 3.72, -2.18, -0.82], ["O", -3.72, 2.18, 0.81]], "+3": [["O", 0.0, -1.95, -0.84], ["O", -1.68, -0.97, 0.85], ["O", 1.68, 0.97, -0.85], ["O", 0.0, 1.95, 0.84], ["O", -1.69, 0.98, -0.85], ["O", 1.69, -0.97, 0.85], ["F", 0.0, -0.01, -2.63], ["F", 0.01, 0.01, 2.64], ["Y", -2.0, 1.16, 1.6], ["Y", 2.01, -1.16, -1.6], ["Y", -2.0, -1.16, -1.61], ["Y", 2.0, 1.16, 1.61], ["Y", 0.0, -2.32, 1.61], ["Y", 0.0, 2.32, -1.61], ["O", -3.77, -2.18, -0.84], ["O", 3.78, 2.17, 0.84]], "+2": [["O", 0.0, -1.99, -0.86], ["O", 0.0, 1.99, 0.85], ["O", -1.72, -1.0, 0.86], ["O", 1.72, 0.99, -0.86], ["O", 1.73, -0.99, 0.86], ["O", -1.73, 0.99, -0.86], ["F", 0.0, -0.01, -2.72], ["F", 0.0, 0.02, 2.72], ["Y", -1.97, 1.14, 1.59], ["Y", 0.0, 2.27, -1.59], ["Y", 1.96, 1.14, 1.6], ["Y", 0.0, -2.28, 1.59], ["Y", -1.96, -1.14, -1.6], ["Y", 1.97, -1.14, -1.59], ["O", 0.0, -4.35, 0.84], ["O", 0.0, 4.35, -0.84]], "+1": [["O", -0.02, 2.01, 0.84], ["O", 0.02, -2.01, -0.84], ["O", -1.76, -0.99, 0.83], ["O", 1.76, 0.99, -0.84], ["O", 1.95, -1.13, 0.92], ["O", -1.95, 1.14, -0.93], ["F", 0.06, -0.04, 2.72], ["F", -0.06, 0.03, -2.72], ["Y", 0.04, -2.24, 1.57], ["Y", 1.96, 1.08, 1.57], ["Y", -0.05, 2.24, -1.57], ["Y", -1.96, -1.08, -1.57], ["Y", 1.99, -1.15, -1.53], ["Y", -2.0, 1.15, 1.52], ["O", 0.0, 4.34, -0.83], ["O", -0.01, -4.34, 0.84]], "0": [["O", 0.0, -2.19, -0.89], ["O", 0.0, 2.19, 0.89], ["O", -1.91, 1.1, -0.88], ["O", 1.91, -1.1, 0.88], ["O", 1.91, 1.1, -0.89], ["O", -1.91, -1.1, 0.89], ["Y", 0.0, -2.24, 1.52], ["Y", 0.0, 2.25, -1.52], ["Y", 1.94, 1.13, 1.52], ["Y", -1.94, -1.13, -1.52], ["F", -0.02, -0.01, -2.71], ["F", 0.02, -0.01, 2.71], ["Y", -1.95, 1.13, 1.51], ["Y", 1.95, -1.13, -1.51], ["O", 0.0, 4.38, -0.85], ["O", 0.0, -4.39, 0.85]], "-2": [["O", 0.1, -0.2, 2.15], ["O", 0.2, -0.18, -2.15], ["Y", 0.24, 2.07, -1.61], ["Y", -1.86, 0.9, 1.64], ["F", 2.11, -1.51, 0.76], ["F", 0.32, -2.58, -0.74], ["Y", -1.82, -1.32, -1.6], ["F", 2.64, 0.65, -0.59], ["Y", 2.08, 0.96, 1.64], ["F", -1.81, -2.13, 0.55], ["F", 1.32, 2.69, 0.31], ["Y", 0.16, -2.49, 1.72], ["Y", 2.14, -1.35, -1.67], ["F", -3.03, 0.07, -0.17], ["O", -1.74, 2.93, -2.15], ["O", -1.63, 3.07, 2.23]]}}}, "notes": {"on all the methods": ["Charges from +6 to −2 were calculated, in a supercell of 66 atoms whose images lie 10.0 Å apart. There, at one mean-value k-point, away from Γ, VASP relaxed 135 defect structures with PBEsol, and then, with r²SCAN, the best at each charge that the defect held. A relaxation stops, often at its first step in the second functional, once it is predicted to gain under 4 meV more in the first or 8 meV in the second (16 after its first step), and that gain is counted. One that runs out of steps may have up to 50 meV left. The size correction (after Kumagai and Oba) uses a static permittivity of 11.8 to 12.6 by axis. Of the structures in PBEsol, 96 began from random places, at charges of +5, +4, +3, +2, +1, 0, −1 and −2, and six of these came to no usable end. Where PBEsol left other forms near the best there, the lowest few were relaxed in r²SCAN too. Last, seven in PBEsol began from the best structure of a nearby charge. That stage, with its finds carried to nearby charges, lowered the first supercell's own state by 0.11 eV at −1 and 0.78 eV at −2.", "Only its likeliest places and some random ones were calculated, so a lower one may have been missed.", "A guest that takes a host atom's site, and leaves that atom between the others, can count as this defect too, but the search often misses such forms. The values aren't compared with those of the two as separate defects, which may cost less.", "Only the nearest neighbours are listed, so longer bonds may be left out.", "Every value leaves out spin–orbit coupling, which in r²SCAN hardly changes the host's gap.", "The host was relaxed with its symmetry kept. On a coarser k-mesh that both codes took, VASP's gap with the supercell's PAW files differs from our DFT code's in HSE06 by −0.002 eV (+0.0%), and in DD-RSH-CAM by +0.013 eV (+0.2%).", "DD-RSH-CAM's share of exact exchange comes from the electronic permittivity in r²SCAN, and wasn't made self-consistent. Fitted to the screening in the random-phase approximation on r²SCAN's bands, its inverse range is 1.47 Å⁻¹.", "The search can still miss a lower structure. In 91 settled defects of a random sample, twelve further random starting structures at each charge that they held lowered the least energy at some Fermi level by over 0.1 eV in 11, in r²SCAN's first supercell. The median of those falls was 0.4 eV (17% of the gap), and the largest 1.9 eV. Counting unstable charges too, 27 of 424 states fell by over 0.1 eV. This record's values include no such further random structures.", "At a charge of −1, the stage with random starts replaced the search's earlier state, for a gain of under 0.5 eV. That earlier state didn't go on to any larger supercell or hybrid, where it could be the lower. ", "To scale any error here, 0.1 eV is 1.5% of this crystal's gap in HSE06. The tests and other runs of ours that the methods' notes cite mostly used earlier builds of the programs."], "on r²SCAN": ["Aligned by the mean electrostatic potential, HSE06's valence-band top lies 0.74 eV below r²SCAN's, and its conduction-band bottom 0.39 eV above r²SCAN's, whose gap is 5.50 eV with the supercell's settings. Unless it is said below, a deep level stays put while those edges move, so its depth changes by that edge's shift.", "With r²SCAN, VASP also relaxed the states that are stable or nearly so in a larger supercell, of 132 atoms whose images lie 12.8 Å apart, and corrected them likewise. That changed their energies by −0.49 eV at +5, −0.31 eV at +4, −0.16 eV at +3, −0.06 eV at +2, +0.01 eV at +1, −0.01 eV at 0, +0.01 eV at −1 and +0.04 eV at −2. The results include those changes, while the structures and the relaxation that follows a capture are the first cell's. Any other charge takes the change of the nearest one that was repeated. Counting from the valence-band top, the first cell alone gave (+5/+4) at 0.21 eV; (+4/+3) at 0.42 eV; (+3/+2) at 1.92 eV; (+2/+1) at 3.87 eV; (+1/0) at 4.62 eV; (0/−2) at 5.49 eV. A still larger cell might move (+5/+4), (+4/+3) and (+3/+2) by up to as much again, either way.", "The level (0/−2) takes more than one electron at once (negative U), and there the charge −1 lies 0.25 eV higher.", "At a charge of +2, it has 6 O at 2.17 Å. At a charge of +1, with one unpaired electron and 77% of the atoms' spin on one Ru, it has 6 O at 2.18 to 2.44 Å. At a charge of +3, with one unpaired electron and 90% of the atoms' spin on one Ru, it has 6 O at 2.12 Å. At a charge of +4, with two unpaired electrons and 78% of the atoms' spin on one Ru, it has 6 O at 2.03 to 2.07 Å. At a charge of 0, with two unpaired electrons and 75% of the atoms' spin on one Ru, it has 6 O at 2.37 Å, 6 Y at 2.71 Å and 2 F at 2.71 Å.", "At a charge of +1 the defect can capture a hole from the valence-band top, which frees 3.94 eV. The atoms then move, by 2.5 amu^½ Å in mass-weighted distance, and give 1.47 eV to phonons, so the emission peaks at 2.47 eV. Of that relaxation, 0.41 eV is the correction for the cell's size, mostly for the ions' polarisation beyond it. The motion and its forces are only those within the cell. By the forces that set off that motion, the phonons' mean energy is 54 meV, and so the Huang–Rhys factor is 27. That makes the band 0.66 eV wide at half its height in the cold, and 0.75 eV at 300 K. The two states' parabolas cross 1.0 eV up, which is the classical barrier to capture without light. Any error in HSE06's gap passes into these energies. Stiff modes rule the phonons' mean energy, so the Huang–Rhys factor is a lower bound. This isn't the light of a transition within Ru's own d or f shells, which wasn't calculated. The hole is taken from its band's edge, though by this method it first traps itself in this crystal, by 0.97 eV, which would lower the zero-phonon line by as much. In our tests of an earlier version of this method in GaN, emission peaks were 0.15 to 0.9 eV too low, or 4 to 26% of its gap.", "Where Ru has a partly filled d or f shell, its levels are less sure, since r²SCAN misplaces such a shell. At a charge of +5 the correction for the cell's size is 5.4 eV. It takes the charge as a point, and hasn't been tested here at so high a charge, so what rests on that state is less sure than usual.", "With the Fermi level at the valence-band top, the formation energy is −3.60 eV at a charge of +6. By these runs that charge is never stable, and in a larger cell the defect may not keep it.", "With the Fermi level less than 1.26 eV above the valence-band top its energy is below zero, so it would form until it had pushed the Fermi level back.", "The size correction reaches 5.4 eV in the first supercell, so the energy at a charge of +5, +4 and +3 is less sure. The level (+5/+4) lies inside r²SCAN's own valence band, and would leave the gap if it moved with that edge to HSE06's. The level (+4/+3) lies inside r²SCAN's own valence band, and would leave the gap if it moved with that edge to HSE06's. By this method, the last hole at a charge of +5 and +4 is bound hardly more deeply, if at all, than one that traps itself in the perfect crystal, which gains 0.97 eV with its self-interaction avoided. So it may belong or pass to the host, and those charges may not be stable. The charge +4 is stable by only 0.09 eV, which is within this method's error, so it may not be stable at all. Its structure at a charge of +5 and −2 isn't described here, and may differ by bonds that are broken or made. HSE06 often makes so wide a gap too narrow, by a few tenths of an eV or, in the widest, by over 2 eV, so levels may lie further from one edge or both than is given, and one just inside the true gap may be missed. The edges' error also passes into the formation energies of charged states, and of those with a shallow or localised carrier.", "The chemical potentials rest on energies at 0 K in r²SCAN, by our DFT code, of the elements, the host and any competing phases, each relaxed within its symmetry and searched for lower magnetic states in small cells. Those phases were picked from lists of known and predicted crystals by earlier calculations and learned potentials' estimates, so one may have been missed. Unmeasured cells that seem to be only the host with a little of the guest weren't counted."], "on HSE06": ["Our DFT code then relaxed the perfect cell and eleven of the defect's structures in HSE06, on the same lattice. The perfect cell's atoms moved by up to 0.01 Å, which gained 0.02 eV, and the defect's structures were given the same moves beforehand. The valence-band top and the gap of 6.64 eV are HSE06's by our DFT code for the crystal's own cell, whose atoms were relaxed likewise, but on a k-mesh and with its symmetry kept. That hardly changed the gap.", "At each structure's end our DFT code searched for a lower electronic state, with the net spin free. The atoms were held in that search, so it can miss a state that is lower only once they have moved. For the states that count it found none more than 0.03 eV lower.", "At a charge of +6 the defect was also relaxed from the structure and spin that it has in DD-RSH-CAM, which gave no clearly lower state that it holds tightly.", "With r²SCAN, VASP also relaxed the states that are stable or nearly so in a larger supercell, of 132 atoms whose images lie 12.8 Å apart, and corrected them likewise. That changed their energies by −0.49 eV at +5, −0.31 eV at +4, −0.16 eV at +3, −0.06 eV at +2, +0.01 eV at +1, −0.01 eV at 0, +0.01 eV at −1 and +0.04 eV at −2. HSE06 wasn't run in that cell, and its energies at those charges are given the same changes. A still larger cell might move a level by up to as much again, either way. Any other charge takes the change of the nearest one that was repeated.", "As the Fermi level rises through the gap, the defect's charge goes from +5 to +4, then +3, then +2, then +1, then 0, then −2. (+5/+4) lies 0.19 eV above the valence-band top and 6.45 eV below the conduction-band bottom. (+4/+3) lies 0.59 eV above the valence-band top and 6.05 eV below the conduction-band bottom. (+3/+2) lies 1.97 eV above the valence-band top and 4.67 eV below the conduction-band bottom. (+2/+1) lies 4.00 eV above the valence-band top and 2.64 eV below the conduction-band bottom. (+1/0) lies 4.66 eV above the valence-band top and 1.98 eV below the conduction-band bottom. (0/−2) lies 5.72 eV above the valence-band top and 0.92 eV below the conduction-band bottom. It takes more than one electron at once (negative U), and there the charge −1 lies 0.24 eV higher.", "Counting from the valence-band top, the study from r²SCAN's energies, in the same gap, has (+5/+4) at 0.39 eV; (+4/+3) at 0.57 eV; (+3/+2) at 2.02 eV; (+2/+1) at 3.94 eV; (+1/0) at 4.59 eV; (0/−2) at 5.52 eV.", "At a charge of +2, it has 6 O at 2.15 Å. At a charge of +3, with one unpaired electron and 85% of the atoms' spin on one Ru, it has 6 O at 2.11 Å. At a charge of +1, with one unpaired electron and 78% of the atoms' spin on one Ru, it has 6 O at 2.18 to 2.43 Å. At a charge of +4, with two unpaired electrons and 73% of the atoms' spin on one Ru, it has 6 O at 2.00 to 2.04 Å. At a charge of 0, with two unpaired electrons and 79% of the atoms' spin on one Ru, it has 6 O at 2.36 Å, 6 Y at 2.71 Å and 2 F at 2.71 Å.", "The defect's own relaxation in HSE06 gained 0.12 eV at +6, 0.08 eV at +5, 0.05 eV at +4, 0.02 eV at +3, 0.01 eV at +2, 0.01 eV at +1, 0.00 eV at 0, 0.01 eV at −1 and 0.02 eV at −2.", "At a charge of +1 the defect can capture a hole from the valence-band top, which frees 4.00 eV. The atoms then move, by 2.5 amu^½ Å in mass-weighted distance, and give 1.55 eV to phonons, so the emission peaks at 2.45 eV. Of that relaxation, 0.48 eV is the correction for the cell's size, mostly for the ions' polarisation beyond it. The motion and its forces are only those within the cell. By the forces that set off that motion, the phonons' mean energy is 55 meV, and so the Huang–Rhys factor is 28. That makes the band 0.69 eV wide at half its height in the cold, and 0.78 eV at 300 K. The two states' parabolas cross 0.97 eV up, which is the classical barrier to capture without light. Any error in HSE06's gap passes into these energies. Stiff modes rule the phonons' mean energy, so the Huang–Rhys factor is a lower bound. This isn't the light of a transition within Ru's own d or f shells, which wasn't calculated. This hybrid's light, as it's calculated here, wasn't checked against measurement.", "Where Ru has a partly filled d or f shell, its levels are less sure, since its starting structures and spins come from semilocal functionals, and a hybrid too can misplace such a shell. That near the valence-band top, and at so high a charge, (+5/+4) may not lie in the gap at all, given the error of the correction for the cell's size. At a charge of +5 the correction for the cell's size is 4.1 eV. It takes the charge as a point, and hasn't been tested here at so high a charge, so what rests on that state is less sure than usual.", "In the study in r²SCAN, the last hole at a charge of +5 and +4 is bound hardly more deeply, if at all, than one that traps itself in the perfect crystal, which gains 0.97 eV with its self-interaction avoided. So it may belong or pass to the host, and those charges may not be stable. HSE06 often makes so wide a gap too narrow, by a few tenths of an eV or, in the widest, by over 2 eV, so levels may lie further from one edge or both than is given, and one just inside the true gap may be missed."], "on DD-RSH-CAM": ["Our DFT code then relaxed the perfect cell and ten of the defect's structures in DD-RSH-CAM, on the same lattice. The perfect cell's atoms moved by up to 0.01 Å, which gained 0.02 eV, and the defect's structures were given the same moves beforehand. The valence-band top and the gap of 8.52 eV are DD-RSH-CAM's by our DFT code for the crystal's own cell, whose atoms were relaxed likewise, but on a k-mesh and with its symmetry kept. That hardly changed the gap. DD-RSH-CAM's share of exact exchange falls from 100% at short range to 31% at long range, which is the inverse of the crystal's electronic permittivity, and is half way between at 0.3 Å.", "At each structure's end our DFT code searched for a lower electronic state, with the net spin free. The atoms were held in that search, so it can miss a state that is lower only once they have moved. At a charge of +6 the state that counts is that search's, with four unpaired electrons, and lies 0.04 eV below the state with two unpaired electrons from which the search began, which is part of its gain on relaxing.", "With r²SCAN, VASP also relaxed the states that are stable or nearly so in a larger supercell, of 132 atoms whose images lie 12.8 Å apart, and corrected them likewise. That changed their energies by −0.49 eV at +5, −0.31 eV at +4, −0.16 eV at +3, −0.06 eV at +2, +0.01 eV at +1, −0.01 eV at 0, +0.01 eV at −1 and +0.04 eV at −2. DD-RSH-CAM wasn't run in that cell, and its energies at those charges are given the same changes. A still larger cell might move a level by up to as much again, either way. Any other charge takes the change of the nearest one that was repeated.", "As the Fermi level rises through the gap, the defect's charge goes from +5 to +4, then +3, then +2, then +1, then 0, then −2. (+5/+4) lies 1.44 eV above the valence-band top and 7.08 eV below the conduction-band bottom. (+4/+3) lies 1.85 eV above the valence-band top and 6.68 eV below the conduction-band bottom. (+3/+2) lies 3.14 eV above the valence-band top and 5.38 eV below the conduction-band bottom. (+2/+1) lies 5.17 eV above the valence-band top and 3.36 eV below the conduction-band bottom. (+1/0) lies 5.87 eV above the valence-band top and 2.66 eV below the conduction-band bottom. (0/−2) lies 7.23 eV above the valence-band top and 1.30 eV below the conduction-band bottom. It takes more than one electron at once (negative U), and there the charge −1 lies 0.22 eV higher.", "Counting from the valence-band top, the study from r²SCAN's energies, in HSE06's gap of 6.6 eV, has (+5/+4) at 0.39 eV; (+4/+3) at 0.57 eV; (+3/+2) at 2.02 eV; (+2/+1) at 3.94 eV; (+1/0) at 4.59 eV; (0/−2) at 5.52 eV. That puts (+5/+4) 6.25 eV, (+4/+3) 6.07 eV, (+3/+2) 4.62 eV, (+2/+1) 2.70 eV, (+1/0) 2.05 eV and (0/−2) 1.12 eV below HSE06's conduction-band bottom.", "At a charge of +2, it has 6 O at 2.14 Å. At a charge of +3, with one unpaired electron and 90% of the atoms' spin on one Ru, it has 6 O at 2.09 Å. At a charge of +1, with one unpaired electron and 80% of the atoms' spin on one Ru, it has 6 O at 2.17 to 2.43 Å. At a charge of +4, with two unpaired electrons and 78% of the atoms' spin on one Ru, it has 6 O at 1.96 to 2.03 Å. At a charge of 0, with two unpaired electrons and 79% of the atoms' spin on one Ru, it has 6 O at 2.37 Å, 6 Y at 2.70 Å and 2 F at 2.71 Å.", "The defect's own relaxation in DD-RSH-CAM gained 0.72 eV at +6, 0.28 eV at +5, 0.20 eV at +4, 0.08 eV at +3, 0.04 eV at +2, 0.02 eV at +1, 0.01 eV at 0, 0.03 eV at −1 and 0.03 eV at −2.", "At a charge of +1 the defect can capture a hole from the valence-band top, which frees 5.17 eV. The atoms then move, by 2.6 amu^½ Å in mass-weighted distance, and give 1.67 eV to phonons, so the emission peaks at 3.50 eV. Of that relaxation, 0.47 eV is the correction for the cell's size, mostly for the ions' polarisation beyond it. The motion and its forces are only those within the cell. By the forces that set off that motion, the phonons' mean energy is 56 meV, and so the Huang–Rhys factor is 30. That makes the band 0.72 eV wide at half its height in the cold, and 0.81 eV at 300 K. The two states' parabolas cross 1.8 eV up, which is the classical barrier to capture without light. Any error in DD-RSH-CAM's gap passes into these energies. Stiff modes rule the phonons' mean energy, so the Huang–Rhys factor is a lower bound. This isn't the light of a transition within Ru's own d or f shells, which wasn't calculated. This hybrid's light, as it's calculated here, wasn't checked against measurement.", "Where Ru has a partly filled d or f shell, its levels are less sure, since its starting structures and spins come from semilocal functionals, and a hybrid too can misplace such a shell. At a charge of +5 the correction for the cell's size is 3.9 eV. It takes the charge as a point, and hasn't been tested here at so high a charge, so what rests on that state is less sure than usual.", "In the study in r²SCAN, the last hole at a charge of +5 and +4 is bound hardly more deeply, if at all, than one that traps itself in the perfect crystal, which gains 0.97 eV with its self-interaction avoided. So it may belong or pass to the host, and those charges may not be stable. In our tests on oxides of Zn, Cd or main-group metals, DD-RSH-CAM's gap was usually wider than the measured one, in nine of them by 0.7 eV on average. So this gap may be too wide, and levels may lie nearer one edge or both than is given."]}, "run_times": ["HSE06 single point, with a search for lower states, in our DFT code, 2 runs (66 to 67 atoms): 251 to 266 s each on 8 vCPUs (AMD EPYC, Intel Xeon).", "HSE06 relaxation, with a search for lower states, in our DFT code, 12 runs (66 to 67 atoms): 174 to 1,244 s each on 8 vCPUs (AMD EPYC, Intel Xeon).", "HSE06 band edges of the host in our DFT code (6 atoms): 12 s on 16 vCPUs (AMD EPYC).", "HSE06 relaxation of the host's own cell in our DFT code (6 atoms): 43 s on 8 vCPUs (AMD EPYC).", "HSE06 band edges of the host in our DFT code (6 atoms): 22 s on 8 vCPUs (AMD EPYC).", "DD-RSH-CAM single point, with a search for lower states, in our DFT code, 2 runs (66 to 67 atoms): 415 to 660 s each on 8 vCPUs (AMD EPYC, Intel Xeon).", "DD-RSH-CAM relaxation, with a search for lower states, in our DFT code, 11 runs (66 to 67 atoms): 368 to 3,727 s each on 8 vCPUs (AMD EPYC, Intel Xeon).", "DD-RSH-CAM band edges of the host in our DFT code (6 atoms): 27 s on 16 vCPUs (AMD EPYC).", "DD-RSH-CAM relaxation of the host's own cell in our DFT code (6 atoms): 59 s on 8 vCPUs (AMD EPYC).", "DD-RSH-CAM band edges of the host in our DFT code (6 atoms): 104 s on 8 vCPUs (Intel Xeon).", "HSE06 single point of a reference in our DFT code (2 atoms): 45 s on 8 vCPUs (AMD EPYC).", "r²SCAN single point, with a search for lower states, in our DFT code, 8 runs (66 to 67 atoms): 31 to 123 s each on 8 vCPUs (AMD EPYC, Intel Xeon).", "r²SCAN single point of a reference in our DFT code (2 atoms): 9 s on 8 vCPUs (Intel Xeon).", "G₀W₀ of the host in our DFT code (6 atoms): 42 s on 16 vCPUs (AMD EPYC).", "G₀W₀ of a doped supercell in our DFT code (67 atoms): 171 s on 16 vCPUs (Intel Xeon)."]}